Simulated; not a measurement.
{"formula": "La3RuSi3", "space_group": "C2/m", "property": "surface energy and work function", "of": {"face": "(2 0 -1)", "termination": "La, with La at 0.27 Å and La at 0.36 Å beneath it as cut"}, "method": {"name": "r²SCAN on a slab", "program": "dft", "known_error": "In our r²SCAN tests on four faces of Fe and Ni, work functions were 0.25 to 1.0 eV too low, and Fe's mean surface energy matched measurement; other magnets' are untested."}, "notes": ["The slab was started in the crystal's magnetic order, and no other was tried at the face.", "The surface stress is rough: in our test on one face of a metal, it went from 0.8 to 1.9 N/m with the mesh and the thickness.", "The cut breaks 19.1 La–La (3.67 to 3.93 Å), 13.9 La–Si (3.41 to 3.57 Å) and 3.5 La–Ru (3.49 Å) bonds per nm², for the two new faces together.", "The slab is bare and stoichiometric. A learned potential (PET-OMat) chose its cut and starting positions, from which r²SCAN relaxed it. A reconstruction may have been missed, and no other thickness was tried.", "The remaining notes are on the crystal's structure and ground state.", "r²SCAN can give a metal moments that are too large, or that the real one lacks, and can choose the wrong order."], "caution": "The crystal's structure or ground state is in some doubt; see the notes after the results.", "values": {"surface_energy_J_per_m2": 0.62, "work_function_eV": 2.2, "tensile_surface_stress_averaged_over_directions_N_per_m": 1.3, "outer_atoms_move_out_from_slab_middle_A": {"La": -0.12}}, "structure": {"cell": {"a": 11.555, "b": 4.371, "c": 14.252, "beta": 112.45}, "sites": [["La", "4i", 0.0218, 0, 0.3789], ["La", "4i", 0.104, 0, 0.9202], ["La", "4i", 0.2494, 0, 0.2256], ["Ru", "4i", 0.2598, 0, 0.5836], ["Si", "4i", 0.3369, 0, 0.4516], ["Si", "4i", 0.4013, 0, 0.9245], ["Si", "4i", 0.434, 0, 0.7572]], "relaxed_in": "r²SCAN", "starting_structure": "a calculated one from the Alexandria database", "slab": {"atoms": 28, "thickness_A": 11.6, "surface_cell": {"a": 4.37, "b": 13.36, "gamma": 99.4}}}, "ground_state": {"method": "r²SCAN", "program": "dft", "energy_above_hull_meV_per_atom": 44, "magnetic_order": "antiferromagnetic", "kind_of_order_is_decided_in_this_method": false}, "notes_on_the_results": {"notes": ["The remaining notes are on the crystal's structure and ground state.", "The magnetic order is undecided, since the lowest states are too close to rank with confidence."]}, "run_times": {"this_property": ["The learned potential PET-OMat, first guess at the structure, which DFT may not use (28 atoms): 8 s on 4 vCPUs (AMD EPYC).", "The learned potential PET-OMat, screening and relaxations of candidate slabs, 5 runs: from 7 s (at most 96 atoms) to 3.1 min (at most 160 atoms, 3 faces) on 16 vCPUs, summing to 7.7 min.", "r²SCAN relaxation in a fixed cell, 5 runs (28 atoms, spin-polarised, cell with vacuum): from 63 s (36 k-points, 6 steps) to 5.3 min (36 k-points, 7 steps) on 16 vCPUs, summing to 13 min.", "r²SCAN relaxation in a fixed cell (140 atoms, 8 k-points, spin-polarised, cell with vacuum, 8 steps): 16 min on 32 vCPUs (Intel Xeon).", "r²SCAN single point, 7 runs (28 atoms): from 39 s (65 k-points, cell with vacuum) to 5.9 min (65 k-points, spin-polarised, cell with vacuum) on 16 vCPUs, summing to 22 min.", "r²SCAN single point (140 atoms, 15 k-points, spin-polarised, cell with vacuum): 8.8 min on 32 vCPUs (AMD EPYC).", "Together these used 25 vCPU-hours.", "These runs were for 4 cuts of its faces together."]}}